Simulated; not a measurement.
{"formula": "OsSe2", "space_group": "C2/m", "property": "band gap", "method": {"name": "HSE06, without phonons or spin–orbit coupling, but for the values that name the coupling", "program": "dft", "known_error": "In our tests on 13 compounds of Ru, Rh or Os without moments, to which it gave under 2.3 eV, HSE06's gap was always wider than the measured one, by 0.35 eV on average."}, "notes": ["HSE06's band edges were sought on its k-mesh, at points where the ground state's bands lie at or near their edges, and where its own levels pointed to a narrower gap. So a place that symmetry doesn't fix is usually taken from those bands, and is only rough.", "The change that spin–orbit coupling makes to the gap is from HSE06 made self-consistent with it.", "Coordinates of k are in the reciprocal axes of the conventional cell."], "caution": "The crystal's structure or ground state is in some doubt; see the notes after the results.", "values": {"band_gap_eV": 1.15, "gap_type": "indirect", "valence_top_at": "near k = (0.13, 0, −0.19)", "conduction_bottom_at": "zone-boundary point k = (1, 0, 0)", "least_direct_gap_eV": 1.27, "least_direct_gap_at": "near k = (0.3, 0, −0.2)", "band_gap_with_spin_orbit_eV": 0.95, "least_direct_gap_with_spin_orbit_eV": 1.15}, "structure": {"cell": {"a": 12.427, "b": 3.634, "c": 5.712, "beta": 102.47}, "sites": [["Os", "4i", 0.2479, 0, 0.3019], ["Se", "4i", 0.1489, 0, 0.8581], ["Se", "4i", 0.3867, 0, 0.662]], "relaxed_in": "r²SCAN+rVV10", "starting_structure": "a calculated one from the Alexandria database"}, "ground_state": {"method": "r²SCAN+rVV10", "program": "dft", "energy_above_hull_meV_per_atom": 66, "band_gap_eV": 0.68, "band_gap_with_spin_orbit_eV": 0.56, "magnetic_order": "none"}, "notes_on_the_results": {"notes": ["The remaining notes are on the crystal's structure and ground state.", "The crystal lies 66 meV per atom above another structure of this formula, a measured one (COD 9012407) in space group Pa-3."]}, "run_times": {"this_property": ["HSE06 single point with band energies, 2 runs (6 atoms): 10 s (36 k-points, bands at 3 k-points) and 29 s (135 k-points, bands at 11 k-points) on 16 vCPUs (Intel Xeon).", "HSE06 single point (6 atoms, 135 k-points): 13 s on 16 vCPUs (Intel Xeon).", "HSE06+SOC single point with band energies (6 atoms, 36 k-points, bands at 3 k-points): 1.7 min on 16 vCPUs (Intel Xeon).", "Together these used 42 vCPU-minutes."]}}